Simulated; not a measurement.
{"formula": "La5Ni2Al", "space_group": "I4/mcm", "property": "orbital make-up of the electronic states", "method": {"name": "r²SCAN, with Löwdin's projections of the states", "program": "our DFT code", "known_error": "In our tests on 61 crystals, our DFT code and VASP agreed within 0.05 eV on a centre and 1 point on a share nine times in ten, but another choice of orbitals often changes a share by 10 to 60% of itself, and typically moves a centre by 0.1 eV, or by 0.3 for an early metal's d and 0.7 for a metal's p."}, "notes": ["Our DFT code projects the states on free atoms' orbitals, made orthogonal by Löwdin's method, and our own script averages over energy, so counts and shares are approximate.", "A shell's centre is the mean energy of the middle 80% of its filled states, over all its element's atoms, and its marks are the means around their 10% and 90% points. Its count includes its share of the bonds, so a formally empty shell has one too.", "Energies are from the Fermi level, and states are counted down to −12 eV, or −17 for La 5d and Al 3p. A shell may have gaps between its marks, so its centre is a mean and needn't be a level. Weight in a distant band can pull a mark far out, and the centre too.", "Densities of states are of both spins, and are converged to about 5%, except beside narrow peaks and in dips. Those at the Fermi level are averaged over about 0.1 eV, so beside a steep edge they take in its tail.", "The rest of the states lies in shells that aren't named, such as most elements' outer s, or in no orbital, as between the atoms. Most metals' empty p shells aren't projected on, so their neighbours' counts and shares take in part of that weight.", "The d shell of La is wide enough to take in part of the neighbours' states, so its weight in the filled states and at the Fermi level can be too high.", "The f shell of La is empty in the free atom, so its count is mixed in from other states, and its weight in the filled states and at the Fermi level depends much on the projection."], "caution": "The crystal's structure or ground state is in some doubt; see the notes after the results.", "values": {"filled_shells": {"La 5d": {"electrons_per_atom": 2.3, "centre_eV": -1.51, "lower_mark_eV": -3.6, "upper_mark_eV": -0.2}, "La 4f": {"electrons_per_atom": 0.2, "centre_eV": -1.17, "lower_mark_eV": -2.6, "upper_mark_eV": -0.2}, "Ni 3d": {"electrons_per_atom": 8.8, "centre_eV": -1.91, "lower_mark_eV": -2.4, "upper_mark_eV": -1.3}, "Al 3p": {"electrons_per_atom": 2.1, "centre_eV": -1.21, "lower_mark_eV": -2.4, "upper_mark_eV": -0.3}}, "states_at_the_fermi_level_per_eV_per_atom": 0.81, "mean_states_per_eV_per_atom_in_ranges_from_the_fermi_level": {"−1.5 to 0 eV": 0.98, "−0.3 to 0 eV": 1.01, "0 to 0.3 eV": 0.97, "0 to 1.5 eV": 1.33}, "shares_at_the_fermi_level_percent": {"La 5d": 64, "Ni 3d": 9, "Al 3p": 8, "La 4f": 7, "the rest": 12}, "states_at_the_fermi_level_per_eV_per_atom_of_its_element": {"La 5d": 0.83, "La 4f": 0.087, "Ni 3d": 0.29, "Al 3p": 0.53}}, "structure": {"cell": {"a": 8.056, "c": 13.549}, "sites": [["La", "4c", 0, 0, 0], ["La", "16l", 0.1595, 0.6595, 0.1387], ["Ni", "8h", 0.3806, 0.8806, 0], ["Al", "4a", 0, 0, 0.25]], "relaxed_in": "r²SCAN", "starting_structure": "a calculated one from the Alexandria database"}, "ground_state": {"method": "r²SCAN", "program": "our DFT code", "energy_above_hull_meV_per_atom": 48, "magnetic_order": "ferromagnetic", "kind_of_order_is_decided_in_this_method": false}, "notes_on_the_results": {"notes": ["Within 1.5 eV of the Fermi level the density of states, per eV and atom and averaged over about 0.1 eV, is highest (2.16) at the lower end of that range. Within 1.5 eV of the Fermi level it is lowest (0.60) at −0.75 eV.", "The remaining notes are on the crystal's structure and ground state.", "DFT often gives a metal weak moments that the real one lacks, so this one's may not be real."]}, "run_times": {"this_property": ["Our DFT code, r²SCAN single point with density of states, 2 runs (16 atoms, 6×6×6 k-mesh, 10×10×10 k-mesh for the density of states, spin-polarised): 2.1 to 3.4 min each on 16 vCPUs."]}}